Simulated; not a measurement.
{"material": "amorphous Ta₈₃Hf₁₁Ti₆ oxide", "nominal_atomic_percent": {"Hf": 3.22, "O": 70.72, "Ta": 24.3, "Ti": 1.76}, "how_its_cells_were_made": "The learned potential PET-MAD-S 1.6 cooled 6 melts of about 99 atoms (starting temperature 4300 to 4400 K) at 94 to 98 K/ps, with its pressure corrected to DFT's, to 45% of their starting temperature, and then to 300 K in a few ps. VASP, in r²SCAN+rVV10 without spin, then relaxed each glass's atoms and volume at 0 K. Springs kept the hot anions from pairing. So fast a quench leaves more disorder than a real glass has, and the composition may really crystallise or unmix.", "cell": "Number 2 of 6. One cell's values scatter about the glass's.", "atoms_in_the_cell": {"Hf": 3, "O": 70, "Ta": 24, "Ti": 2}, "structure": {"method": "A learned potential's quench, last relaxed in r²SCAN+rVV10 by our DFT code.", "cubic_cell_side_angstrom": 10.891, "positions_angstrom": {"Hf": [[10.18, 8.43, 5.06], [7.74, 4.87, 10.09], [7.12, 3.31, 1.95]], "O": [[8.04, 6.74, 3.1], [6.42, 2.3, 6.74], [7.19, 8.65, 9.26], [1.11, 2.59, 7.74], [4.64, 7.9, 10.23], [1.32, 0.14, 6.81], [8.19, 2.32, 4.1], [2.59, 0.33, 1.35], [7.33, 2.91, 10.68], [4.14, 7.19, 7.61], [9.93, 2.14, 10.63], [1.92, 4.69, 5.82], [3.36, 9.31, 4.13], [2.07, 1.15, 3.92], [4.67, 1.38, 7.9], [9.98, 0.57, 3.03], [1.31, 7.09, 10.72], [9.73, 7.36, 0.67], [5.89, 8.01, 4.23], [6.71, 6.83, 7.18], [0.63, 9.53, 1.56], [2.8, 2.37, 9.37], [3.78, 10.61, 6.31], [10.15, 8.26, 9.28], [0.32, 5.39, 1.74], [6.71, 10.3, 2.67], [5.46, 1.65, 4.58], [0.31, 2.76, 5.12], [10.7, 7.29, 3.32], [9.86, 4.28, 7.0], [6.55, 10.33, 7.37], [9.45, 9.61, 6.52], [0.55, 5.97, 8.12], [9.1, 4.07, 1.8], [7.4, 0.15, 5.29], [7.2, 7.87, 0.85], [7.58, 1.33, 8.89], [4.09, 3.78, 4.22], [7.26, 4.09, 8.34], [3.82, 5.41, 0.42], [3.16, 2.29, 6.12], [4.67, 5.92, 2.54], [8.74, 6.24, 8.81], [9.75, 4.83, 10.4], [6.61, 4.31, 3.61], [0.61, 2.12, 1.7], [2.13, 3.88, 2.92], [8.68, 9.25, 3.76], [6.67, 5.14, 0.96], [5.08, 4.65, 6.44], [5.19, 2.85, 2.0], [9.25, 6.89, 5.92], [3.17, 2.99, 0.67], [9.07, 10.52, 9.22], [0.66, 9.96, 4.15], [2.74, 4.82, 8.17], [4.93, 3.84, 9.47], [7.84, 1.42, 1.68], [2.46, 7.47, 2.36], [7.7, 4.29, 5.81], [9.8, 4.7, 4.32], [8.71, 10.23, 0.68], [1.2, 4.28, 10.38], [6.22, 6.23, 9.74], [3.49, 6.59, 4.95], [2.82, 0.02, 9.28], [9.18, 1.57, 6.66], [1.2, 8.33, 5.97], [5.26, 1.25, 10.4], [5.12, 8.25, 1.91]], "Ta": [[5.4, 6.75, 0.65], [10.86, 3.68, 0.8], [8.41, 10.86, 7.36], [3.45, 1.09, 10.73], [2.04, 9.87, 5.45], [6.08, 2.51, 8.76], [10.68, 6.49, 9.7], [3.12, 4.22, 9.96], [0.96, 0.37, 2.51], [9.34, 3.08, 5.5], [0.8, 7.67, 1.57], [8.19, 5.79, 7.01], [3.61, 5.73, 6.62], [2.59, 1.24, 7.7], [8.44, 1.1, 10.65], [8.67, 8.74, 10.42], [7.05, 8.43, 2.81], [5.51, 0.58, 6.2], [8.15, 0.36, 3.48], [2.18, 2.97, 4.64], [3.89, 4.15, 2.21], [9.57, 5.71, 2.86], [4.06, 7.68, 3.52], [5.91, 3.47, 5.08]], "Ti": [[0.83, 4.28, 7.28], [5.72, 7.65, 8.69]]}}, "density": {"method": "The volume that VASP's r²SCAN+rVV10 gave after the learned potential's quench.", "known_error": "It was 4% from the measured density (root mean square) in 45 oxide glasses and dense films.", "g_per_cm3": 7.83}, "thermal_conductivity": {"method": "Calculated by the harmonic theory of Allen and Feldman, in r²SCAN+rVV10 without spin, by our plane-wave PAW DFT code. That relaxed the cell's atoms again at its volume, to 0.003 eV/Å, and found its force constants by perturbation theory, at 500 eV and Γ. They were interpolated to 4×4×4 wavevectors, with the long-ranged forces of the Born charges. A mode's diffusivity sums its couplings to the others by the heat flux, and we gave that sum's delta function a Gaussian's standard deviation of 1.2 meV, which is four spacings of the lower half of the modes. The modes have Bose–Einstein statistics, and the structure is frozen at every temperature. Anharmonicity, the long free paths of sound waves, any electrons' heat and a film's interfaces are left out.", "known_error": "It usually reads low, and it failed its check on films. For about 55 bulk oxide glasses at room temperature, it gave a median 0.8 of the measured value, and 0.65 to 1.1 for eight in ten. About a quarter of those were measured as diffusivities, which we multiplied by our own heat capacities. For 19 oxide and nitride films the median was 0.8 too, but that range was 0.5 to 1.6, and it predicted the changes between one laboratory's films no better than assuming none. In–Zn and In–Ga–Zn oxides read 0.45 to 0.75, and no oxide of Hf or Zr could be checked. Other temperatures are nearly unchecked, and the cold values can be much lower still, as Si₃N₄'s was at 100 K.", "at_300_k_w_per_m_k": 0.728, "along_x_y_and_z_at_300_k_w_per_m_k": [0.721, 0.679, 0.784], "by_temperature_w_per_m_k": {"100 K": 0.361, "150 K": 0.495, "200 K": 0.596, "250 K": 0.672, "300 K": 0.728, "400 K": 0.802, "500 K": 0.844, "600 K": 0.871}}, "dielectric_response": {"method": "Perturbation theory in r²SCAN+rVV10 by our DFT code, on a shifted 2×2×2 mesh, with the ions' part from the harmonic modes at Γ. One soft mode can dominate that part in a cell.", "known_error": "These weren't themselves checked against measurements. In 356 oxide cells both constants were a median 2% above those of a method in VASP, whose static constant erred by about 25% against measured oxides. That one was 1.6 to 1.8 times too high for five of nine films with much La or Zr, and only 0.4 to 0.6 of the four highest measured constants, those of Nb₂O₅, SrTa₂O₆, LaLuO₃ and a bismuth borate.", "electronic_dielectric_constant": 4.52, "static_dielectric_constant": 20.4, "mean_born_charges_e": {"Hf": 5.28, "O": -2.48, "Ta": 6.14, "Ti": 5.04}}, "run_times": ["r²SCAN+rVV10 relaxation, perturbation theory with a field and Allen–Feldman sums in our DFT code (99 atoms): 581 s on 16 vCPUs (AMD EPYC)."]}